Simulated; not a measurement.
{"material": "amorphous Hf₉₃Al₇ oxynitride with 31% N", "nominal_atomic_percent": {"Al": 2.59, "Hf": 34.43, "N": 19.52, "O": 43.46}, "how_its_cells_were_made": "The learned potential PET-MAD-S 1.6 cooled 6 melts of about 99 atoms (starting temperature 4200 to 4500 K) at 93 to 99 K/ps, with its pressure corrected to DFT's, to 45% of their starting temperature, and then to 300 K in a few ps. VASP, in r²SCAN+rVV10 without spin, then relaxed each glass's atoms and volume at 0 K. Springs kept the hot anions from pairing. So fast a quench leaves more disorder than a real glass has, and the composition may really crystallise or unmix.", "cell": "Number 4 of 6. One cell's values scatter about the glass's.", "atoms_in_the_cell": {"Al": 2, "Hf": 36, "N": 20, "O": 45}, "structure": {"method": "A learned potential's quench, last relaxed in r²SCAN+rVV10 by our DFT code.", "cubic_cell_side_angstrom": 10.777, "positions_angstrom": {"Al": [[6.56, 6.19, 1.52], [6.4, 9.72, 5.42]], "Hf": [[0.0, 8.51, 2.57], [9.17, 6.4, 0.01], [6.97, 1.1, 3.36], [8.16, 0.72, 6.94], [6.67, 1.44, 10.35], [5.98, 4.34, 9.09], [4.85, 4.23, 4.16], [5.31, 1.8, 7.22], [10.27, 0.83, 4.12], [1.66, 7.6, 8.41], [2.41, 9.9, 5.76], [3.79, 10.16, 2.71], [4.19, 4.53, 0.84], [1.54, 10.17, 0.29], [6.62, 7.28, 9.25], [1.76, 2.15, 2.44], [3.95, 7.45, 0.13], [6.73, 9.15, 2.0], [10.72, 5.7, 3.81], [9.73, 8.87, 5.78], [1.07, 0.85, 8.37], [9.59, 9.38, 9.37], [9.19, 3.64, 1.85], [3.49, 1.78, 10.31], [4.33, 10.05, 8.34], [3.15, 7.21, 3.3], [9.62, 6.12, 7.65], [2.41, 4.26, 8.34], [2.75, 2.11, 5.31], [1.2, 5.25, 0.52], [9.26, 0.42, 1.1], [7.82, 3.52, 5.08], [9.15, 3.29, 9.18], [7.46, 6.74, 4.75], [10.69, 3.28, 6.28], [4.36, 6.9, 6.57]], "N": [[8.28, 10.33, 5.11], [0.8, 2.39, 4.46], [3.04, 0.78, 1.29], [5.1, 0.93, 9.24], [4.65, 8.47, 1.72], [6.84, 0.43, 1.42], [0.3, 0.69, 2.1], [2.83, 5.38, 9.99], [8.84, 1.84, 2.89], [6.18, 10.54, 7.1], [5.67, 6.1, 7.89], [5.55, 5.97, 10.65], [5.78, 10.18, 3.69], [7.19, 2.61, 8.51], [2.68, 0.08, 9.43], [3.21, 8.56, 7.21], [5.36, 3.1, 0.07], [8.71, 7.57, 9.06], [3.54, 0.6, 6.65], [1.28, 7.12, 3.74]], "O": [[6.02, 7.95, 5.57], [8.19, 10.67, 9.98], [0.39, 4.14, 2.36], [10.14, 4.37, 0.04], [10.54, 6.6, 1.57], [8.79, 9.57, 2.34], [8.5, 7.26, 6.38], [0.0, 0.56, 10.17], [2.67, 0.53, 4.03], [7.97, 5.15, 1.27], [0.17, 7.56, 7.01], [3.29, 3.18, 3.49], [9.44, 7.4, 4.07], [0.21, 9.61, 4.33], [4.42, 3.15, 5.82], [5.23, 5.28, 2.42], [8.13, 5.14, 9.27], [0.18, 5.14, 5.64], [5.14, 8.59, 9.55], [8.64, 2.37, 0.21], [3.93, 6.0, 4.76], [1.74, 2.75, 6.95], [2.83, 6.23, 1.54], [9.93, 1.88, 7.95], [2.43, 3.46, 0.94], [9.23, 2.04, 5.57], [2.33, 8.32, 10.23], [1.83, 2.56, 9.4], [0.05, 4.38, 8.17], [6.34, 3.0, 3.51], [8.75, 4.36, 6.69], [6.88, 7.27, 2.96], [6.76, 1.91, 5.74], [6.49, 5.07, 5.21], [7.44, 7.59, 0.55], [2.62, 6.0, 7.3], [9.2, 9.88, 7.47], [0.73, 0.08, 6.41], [0.24, 6.49, 9.64], [4.3, 3.43, 8.32], [8.8, 4.67, 3.72], [0.71, 9.44, 8.7], [10.42, 9.1, 0.53], [3.45, 8.88, 4.36], [1.96, 9.09, 2.07]]}}, "density": {"method": "The volume that VASP's r²SCAN+rVV10 gave after the learned potential's quench.", "known_error": "It was 4% from the measured density (root mean square) in 45 oxide glasses and dense films.", "g_per_cm3": 9.92}, "thermal_conductivity": {"method": "Calculated by the harmonic theory of Allen and Feldman, in r²SCAN+rVV10 without spin, by our plane-wave PAW DFT code. That relaxed the cell's atoms again at its volume, to 0.003 eV/Å, and found its force constants by perturbation theory, at 500 eV and Γ. They were interpolated to 4×4×4 wavevectors, with the long-ranged forces of the Born charges. A mode's diffusivity sums its couplings to the others by the heat flux, and we gave that sum's delta function a Gaussian's standard deviation of 1.1 meV, which is four spacings of the lower half of the modes. The modes have Bose–Einstein statistics, and the structure is frozen at every temperature. Anharmonicity, the long free paths of sound waves, any electrons' heat and a film's interfaces are left out.", "known_error": "It usually reads low, and it failed its check on films. For about 55 bulk oxide glasses at room temperature, it gave a median 0.8 of the measured value, and 0.65 to 1.1 for eight in ten. About a quarter of those were measured as diffusivities, which we multiplied by our own heat capacities. For 19 oxide and nitride films the median was 0.8 too, but that range was 0.5 to 1.6, and it predicted the changes between one laboratory's films no better than assuming none. In–Zn and In–Ga–Zn oxides read 0.45 to 0.75, and no oxide of Hf or Zr could be checked. Other temperatures are nearly unchecked, and the cold values can be much lower still, as Si₃N₄'s was at 100 K.", "cautions": ["Some of these results are doubtful; see the notes after them."], "at_300_k_w_per_m_k": 0.887, "along_x_y_and_z_at_300_k_w_per_m_k": [0.849, 0.907, 0.905], "by_temperature_w_per_m_k": {"100 K": 0.435, "150 K": 0.596, "200 K": 0.723, "250 K": 0.818, "300 K": 0.887, "400 K": 0.975, "500 K": 1.02, "600 K": 1.05}, "notes_on_the_results": {"cautions": ["In this cell, the Bragg reflections are near or over our limit for a glass, so there may be some crystalline order.", "In this cell, some interpolated modes away from Γ are imaginary, and are left out.", "In this cell, halving or doubling the Gaussian changes the value at 100 K by 15%."]}}, "dielectric_response": {"method": "Perturbation theory in r²SCAN+rVV10 by our DFT code, on a shifted 2×2×2 mesh, with the ions' part from the harmonic modes at Γ. One soft mode can dominate that part in a cell.", "known_error": "These weren't themselves checked against measurements. In 356 oxide cells both constants were a median 2% above those of a method in VASP, whose static constant erred by about 25% against measured oxides. That one was 1.6 to 1.8 times too high for five of nine films with much La or Zr, and only 0.4 to 0.6 of the four highest measured constants, those of Nb₂O₅, SrTa₂O₆, LaLuO₃ and a bismuth borate.", "electronic_dielectric_constant": 5.54, "static_dielectric_constant": 30.7, "mean_born_charges_e": {"Al": 2.99, "Hf": 4.99, "N": -3.26, "O": -2.68}}, "run_times": ["r²SCAN+rVV10 relaxation, perturbation theory with a field and Allen–Feldman sums in our DFT code (103 atoms): 948 s on 16 vCPUs (AMD EPYC)."]}